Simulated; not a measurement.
{"subject": "Si₃Ge with N on 2.08% of the Ge sites (2.5×10²⁰ cm⁻³)", "series": ["Dopants on 2.08% of the Ge sites of Si₃Ge (2.5×10²⁰ cm⁻³)", "N on Ge in Si₃Ge"], "host": {"name": "Si₃Ge", "space_group": "P-4m2", "conventional_vectors_ang": {"a": [0.0, -3.886, 0.0], "b": [3.886, 0.0, 0.0], "c": [0.0, 0.0, 5.493]}, "about": "Its lattice was relaxed beforehand in our DFT code, with r²SCAN. It's an ordered model of an alloy whose real crystals are usually disordered.", "conduction_edge_at": "M", "valence_edge_at": "Γ"}, "cell": {"about": "One neutral dopant in a periodic cell with the undoped lattice, so the dopants form an ordered array, all of them substitutional, with no pairs, clusters or compensating defects. It doesn't show whether so much can be dissolved, or how much of it would be active in a real sample. In particular, one neutral dopant can't form a negative DX centre by taking another's electron.", "formula": "Ge47Si144N", "nearest_dopants_apart_ang": 15.5, "vectors_ang": [[15.542, 0.0, 0.0], [0.0, 15.542, 0.0], [0.0, 0.0, 16.478]]}, "structure": {"method": "r²SCAN in VASP 6.6.1 (our patched build), on a k-mesh of 3×3×3, through Γ, with our own optimiser. PBEsol first relaxed 6 starts with no symmetry in a cell of 64 atoms: the dopant on its site, with its neighbours moved out or in, with a bond broken in either of two ways, and shaken. r²SCAN then relaxed the lowest few there, each with the symmetry that it nearly had, and the best once more with no symmetry and a bond stretched. The lowest, and up to three others that might be lower at this concentration, were then relaxed in this cell. A form with less symmetry is taken only if it's lower by about 0.03 eV. In r²SCAN, a dopant whose valence differs from the replaced atom's began with a moment, and unless one is given lost it, or was lower without it. A hybrid's own relaxation, which wasn't run, might trap a carrier that this leaves free.", "site": "Ge site, beside 4 Si", "point_group": "m", "keeps_the_site's_symmetry": false, "dopant's_move_ang": 0.59, "bonds_ang": ["Si 1.846", "Si 1.846", "Si 1.847", "Si 3.146"], "moment_bohr_magnetons": 1.0, "the_replaced_atom's_bonds_ang": ["Si 2.396", "Si 2.396", "Si 2.396", "Si 2.396"], "atoms_near_the_dopant_ang": ["N 0.000 0.000 0.000", "Si 1.583 -0.326 -0.891", "Si -1.584 -0.326 -0.891", "Si 0.000 1.222 1.385", "Si 0.000 -2.536 1.862", "Si 1.909 1.499 -2.374", "Si -1.909 1.499 -2.374", "Ge 0.000 3.386 0.331", "Si 1.841 -2.319 -2.274", "Si -1.841 -2.319 -2.274", "Si 1.869 1.366 2.957", "Si -1.869 1.366 2.957", "Ge 3.724 -0.461 0.360", "Ge -3.724 -0.461 0.360", "Si 0.000 1.512 -3.753", "Si 1.940 3.455 -1.064", "Si -1.940 3.455 -1.064"], "other_forms": [{"energy_over_it_eV": 0.28, "site": "Ge site, beside 4 Si", "point_group": "-42m", "keeps_the_site's_symmetry": true, "dopant's_move_ang": 0.0, "bonds_ang": ["Si 2.038", "Si 2.038", "Si 2.038", "Si 2.038"]}], "notes": ["Another site or form lies close, and the other methods might prefer it."]}, "lattice_strain": {"method": "r²SCAN in VASP 6.6.1 (our patched build): the doped cell's stress, less the undoped cell's and corrected for the plane waves' cutoff and the forces left on its atoms, over the host's stiffness. This is the strain that would free the cell, to first order, averaged over the dopant's orientations. It includes the free carriers' own effect. The bands below are at the undoped lattice, and the gap's further change is the undoped host's under this strain, in r²SCAN.", "known_error": "Against measured lattices, for 17 dopants in Si, Ge, diamond, GaAs, GaSb and two oxides, the median error in the strain over the dopants' density was 0.25 Å³, or 9%, with every sign right, which passed our check. In those oxides, Nb's in SrTiO₃ was 1% too large, and Sn's in In₂O₃ 37% too small. It has no layered host.", "mean_linear_strain_percent": -0.175, "by_axis_percent": {"across c": -0.175, "along c": -0.174}, "linear_strain_over_the_dopants'_density_ang3": -6.96, "gap's_further_change_eV": -0.011}, "bands": {"method": "Each method is a self-consistent run in VASP 6.6.1 (our patched build) on the structure above, with a Gaussian smearing of 0.08 eV and no spin–orbit coupling. Our own script unfolds its orbitals by projecting them on the host's Bloch states. A doped cell's band edge is where most of the weight of the host's edge state has gone, so the dopant's own states may lie in the gap beyond it. Where the dopant splits degenerate states, an edge or valley is the mean of those that fold onto one k-point of the cell. Changes are from the same cell with no dopant, and an edge's own shift is against the mean potential at the cores of the host's atoms beyond the dopant's neighbours. A share on an atom is that of the weight within all the atoms' spheres. Carriers count as free where over half of their orbital (or 35%, if that gives a whole number of them) lies on the host's few states nearest the edge, or nearly all on its nearest dozen, and the edge itself holds some. Two filled orbitals that share one such state evenly count as one. The plane waves reach 430 eV, with the PAW files Ge_GW, N_GW and Si_GW.", "known_error": "Which of a dopant's carriers are bound, and its own levels, weren't checked against measurements, and one dopant in a cell can't be a mixture of charge states. Mo on 6.25% of In₂O₃'s In sites has no free electrons here in HSE06, though measured Mo-doped films have 2 to 5×10²⁰ cm⁻³. In our tests on F in ZnO and Al in Si, a cutoff of 620 eV with finer grids moved the meta-GGAs' change of gap, Fermi level and mass by at most 1%. For Al in 54 atoms of Si, a finer k-mesh moved HSE06's by 3%, 1% and under 1%. The array's shape matters. For 147 dopants in two shapes of cell, scaled to one concentration, r²SCAN's change of gap differed by a median of 0.012 eV (28% of it), and for one in ten by over 0.04 eV, or more than its own size.", "r²SCAN, a meta-GGA": {"k_mesh": "3×3×3, through Γ", "spin": "It was started with a moment, and the array's moments are all parallel. An edge's level is the two spins' mean.", "outcome": "It gives no free carriers.", "moment_bohr_magnetons": {"cell": 1.0, "in_the_dopant's_sphere": 0.05, "in_its_neighbours'": 0.23}, "undoped_gap_eV": 0.553, "gap_change_eV": -0.01, "conduction_edge": {"shift_eV": -0.021, "weight_kept_percent": 66, "on_the_dopant_percent": 2.6, "split_in_the_minority_spin_between": [{"shift_eV": -0.078, "weight_percent": 66}, {"shift_eV": 0.127, "weight_percent": 28}], "minority_spin_over_majority_eV": -0.113}, "valence_edge": {"shift_eV": -0.012, "weight_kept_percent": 94, "on_the_dopant_percent": 0.6, "minority_spin_over_majority_eV": -0.007}, "gap_between_the_cell's_filled_and_empty_bands_at_the_k_points_run_eV": 0.447, "next_valleys": [{"band": "conduction", "at": "0.33 of the way from Γ to Z", "from_the_edge_when_undoped_eV": 0.189, "change_eV": 0.044}], "notes": ["The cell's own gap is narrower than that between these edges, since other states lie between them."]}, "TASK, a meta-GGA made for band gaps": {"k_mesh": "3×3×3, through Γ", "spin": "It was started with a moment, and the array's moments are all parallel. An edge's level is the two spins' mean.", "outcome": "It gives no free carriers.", "moment_bohr_magnetons": {"cell": 1.0, "in_the_dopant's_sphere": 0.05, "in_its_neighbours'": 0.28}, "undoped_gap_eV": 0.756, "gap_change_eV": -0.006, "conduction_edge": {"shift_eV": -0.019, "weight_kept_percent": 73, "on_the_dopant_percent": 2.1, "split_in_the_minority_spin_between": [{"shift_eV": -0.069, "weight_percent": 73}, {"shift_eV": 0.164, "weight_percent": 21}], "minority_spin_over_majority_eV": -0.102}, "valence_edge": {"shift_eV": -0.012, "weight_kept_percent": 95, "on_the_dopant_percent": 0.5, "split_in_the_majority_spin_between": [{"shift_eV": -0.034, "weight_percent": 60}, {"shift_eV": 0.038, "weight_percent": 34}], "minority_spin_over_majority_eV": -0.009}, "gap_between_the_cell's_filled_and_empty_bands_at_the_k_points_run_eV": 0.649, "next_valleys": [{"band": "conduction", "at": "0.33 of the way from Γ to Z", "from_the_edge_when_undoped_eV": 0.254, "change_eV": 0.039}], "notes": ["The cell's own gap is narrower than that between these edges, since other states lie between them."]}, "LAK, a meta-GGA made for gaps and bonding": {"k_mesh": "3×3×3, through Γ", "spin": "It was started with a moment, and the array's moments are all parallel. An edge's level is the two spins' mean.", "outcome": "It gives no free carriers.", "moment_bohr_magnetons": {"cell": 1.0, "in_the_dopant's_sphere": 0.06, "in_its_neighbours'": 0.26}, "undoped_gap_eV": 0.929, "gap_change_eV": -0.022, "conduction_edge": {"shift_eV": -0.03, "weight_kept_percent": 61, "on_the_dopant_percent": 3.1, "split_in_the_minority_spin_between": [{"shift_eV": -0.086, "weight_percent": 61}, {"shift_eV": 0.102, "weight_percent": 32}], "minority_spin_over_majority_eV": -0.111}, "valence_edge": {"shift_eV": -0.008, "weight_kept_percent": 95, "on_the_dopant_percent": 0.6, "split_in_the_majority_spin_between": [{"shift_eV": -0.028, "weight_percent": 63}, {"shift_eV": 0.045, "weight_percent": 31}], "minority_spin_over_majority_eV": -0.007}, "gap_between_the_cell's_filled_and_empty_bands_at_the_k_points_run_eV": 0.797, "next_valleys": [{"band": "conduction", "at": "0.33 of the way from Γ to Z", "from_the_edge_when_undoped_eV": 0.156, "change_eV": 0.051}], "notes": ["The cell's own gap is narrower than that between these edges, since other states lie between them."]}, "no_result": {"HSE06": "It wasn't run in this cell."}, "agreement": "The methods agree on the number of free carriers. At the undoped lattice the gap changes by no more than 0.01 eV in r²SCAN and TASK, and narrows in LAK."}, "run_times": ["PBEsol relaxation of a doped cell in VASP, 6 runs (64 atoms): 311 to 760 s each on 8 vCPUs (AMD EPYC, Intel Xeon).", "r²SCAN relaxation of a doped cell in VASP, 5 runs (64 to 192 atoms): 810 to 17,000 s each on 32 vCPUs (AMD EPYC, Intel Xeon).", "r²SCAN bands of the doped cell in VASP (192 atoms): 11,771 s on 32 vCPUs (AMD EPYC).", "r²SCAN bands of the undoped cell in VASP (192 atoms): 2,790 s on 32 vCPUs (AMD EPYC).", "TASK bands of the doped cell in VASP (192 atoms): 11,791 s on 32 vCPUs (AMD EPYC).", "TASK bands of the undoped cell in VASP (192 atoms): 2,648 s on 32 vCPUs (AMD EPYC).", "LAK bands of the doped cell in VASP (192 atoms): 10,266 s on 32 vCPUs (AMD EPYC).", "LAK bands of the undoped cell in VASP (192 atoms): 2,433 s on 32 vCPUs (AMD EPYC).", "r²SCAN stress of the doped cell in VASP (192 atoms): 30,566 s on 32 vCPUs (AMD EPYC).", "r²SCAN stress of the undoped cell in VASP (192 atoms): 3,277 s on 32 vCPUs (AMD EPYC)."]}